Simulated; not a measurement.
{"formula": "Y2PtSi2", "space_group": "P4/mbm", "property": "plasma frequency and Fermi velocity", "method": {"name": "r²SCAN", "program": "The DFT code and BoltzTraP2 26.3.1", "known_error": "In our tests on 28 metals, its plasma frequencies missed the measured ones by 13% in the median and were mostly too high, most of all in the magnets Fe and FeSn, at 1.7 and 2.6 times the measured."}, "notes": ["BoltzTraP2 interpolated the bands from 272 irreducible k-points. The sums over the Fermi surface are at 300 K, without spin–orbit coupling. The plasma frequency is Drude's, unscreened. All electrons are taken to have one mean free path λ, which isn't calculated. Correlations that make electrons heavier are left out."], "caution": "The crystal's structure or ground state is in some doubt; see the notes after the results.", "structure": {"cell": {"a": 6.48, "c": 4.561}, "sites": [["Y", "4g", 0.1739, 0.6739, 0], ["Pt", "2b", 0, 0, 0.5], ["Si", "4h", 0.3657, 0.8657, 0.5]], "relaxed_in": "r²SCAN", "starting_structure": "a calculated one from the Open Quantum Materials Database"}, "values": {"plasma_frequency_eV": 1.72, "rms_fermi_velocity_1e5_m_per_s": 2.56, "resistivity_times_mean_free_path_1e-16_ohm_m2": 48.0, "lowest_plasma_frequency_eV": 1.61, "highest_plasma_frequency_eV": 1.91, "resistivity_times_mean_free_path_along_best_axis_1e-16_ohm_m2": 40.9, "resistivity_times_mean_free_path_along_worst_axis_1e-16_ohm_m2": 52.5}, "ground_state": {"method": "r²SCAN", "program": "dft", "energy_above_hull_meV_per_atom": 58, "magnetic_order": "none"}, "notes_on_the_results": {"notes": ["The plasma frequency is 1.61 eV in the ab plane and 1.91 along c, with a root mean square of 1.72. On their own k-mesh, these sums have 0.33 states per eV and atom at the Fermi level.", "The resistivity times λ is 52.5 × 10⁻¹⁶ Ω m² in the ab plane and 40.9 along c, with a harmonic mean of 48.0.", "The remaining notes are on the crystal's structure and ground state.", "Another structure of this formula, one from OQMD in space group C2/m, lies 43 meV per atom below the crystal."]}, "run_times": {"this_property": ["r²SCAN single point with band energies (10 atoms, 216 k-points, bands at 48 k-points): 23 s on 4 vCPUs (Intel Xeon).", "r²SCAN single point with band energies, 4 runs (10 atoms, 216 k-points): from 6 s (bands at 110 k-points) to 12 s (bands at 272 k-points) on 16 vCPUs, summing to 39 s.", "BoltzTraP2, band interpolation and Boltzmann transport, 3 runs (10 atoms, 7 bands): from 3 s (48 irreducible k-points) to 4 s (272 irreducible k-points) on 4 vCPUs (AMD EPYC), summing to 11 s.", "Together these used 13 vCPU-minutes."]}}